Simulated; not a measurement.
{"formula": "SrRu2As2", "space_group": "I4/mmm", "property": "Bader charges", "method": {"name": "r²SCAN, with Bader's analysis of the density", "program": "our DFT code", "known_error": "In our tests on over 100 crystals, our DFT code's and VASP's mean charges of an element differed by 0.01 e in the median, and by about 0.3 e at most, in perchlorates, where our DFT code's match a calculation with all the electrons."}, "notes": ["A Bader charge is not an oxidation state: in a salt it's usually smaller, and in an alloy it also counts how the atoms share the space.", "Our own script averages the atoms' charges, and gives any maximum of the density on a bond between two like atoms of a non-metal or metalloid to those atoms.", "Electrons between the atoms, as in an electride, count as an atom's unless the density has a maximum there."], "values": {"mean_charges_e": {"Sr": 1.45, "Ru": -0.25, "As": -0.47}, "mean_basin_volumes_Å3": {"Sr": 19.0, "Ru": 18.6, "As": 21.6}}, "structure": {"cell": {"a": 4.165, "c": 11.466}, "sites": [["Sr", "2a", 0, 0, 0], ["Ru", "4d", 0, 0.5, 0.25], ["As", "4e", 0, 0, 0.3565]], "relaxed_in": "r²SCAN", "starting_structure": "a calculated one from the Materials Project"}, "ground_state": {"method": "r²SCAN", "program": "our DFT code", "energy_above_hull_meV_per_atom": 0, "magnetic_order": "none"}, "run_times": {"this_property": ["Our DFT code, r²SCAN single point with Bader charges (5 atoms, 864 k-points): 14 s on 4 vCPUs (AMD EPYC)."]}}